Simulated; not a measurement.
{"material": "amorphous SiO₂/largely crystalline HfO₂ with an oxide layer of 75% Gd and 25% Ca", "family": "dipole layers between amorphous silica and largely crystalline hafnia", "design": {"dopant": "Gd", "codopant": "Ca", "share": 25}, "added_cations_1e14_per_cm2": {"Ca": 1.81, "Gd": 5.44}, "method": "Learned potentials made this structure. NEP89 quenched the two films, and PET-MAD relaxed them, and then, with every mass set to 25 u, melted the middle of the stack at 5000 K, held it at 3200 K for 4.5 ps, cooled it to 1400 K in 9 ps and then to 100 K, and relaxed it. r²SCAN in VASP at 420 eV (PAW, Γ point, dipole correction) then relaxed it for up to 12 steps, towards 0.12 eV/Å. Atoms tagged 0 stayed where the potentials put them, and those tagged 2 moved as one body. A threshold shift is the vacuum step of a blank, which is the same stack with a layer of HfO₂, less this stack's. The learned potential is poor for open 4f shells, so it melted Y in place of Gd, and only the DFT relaxation tells the two apart. There Gd is trivalent, with its 4f electrons held in the core, so their levels are left out of the gap. Our DFT code has no PAW file of Eu, Gd or Yb with 4f in the core, so VASP calculated these cells. The undoped ones are our DFT code's.", "check_against_measurements": "This method missed its check: for six elements, differences between mean shifts were 0.32 V off, where 0.25 was allowed and predicting no change gives 0.44. That supports a large change's direction, and not its size. The other quantities are unchecked. No measured shift was compared for Ca. Measured with Gd alone, in other stacks: about −0.35 V from a cap of unknown dose, though +0.11 V without the gate's silicon overlayer (Caraveo-Frescas et al., Applied Physics Letters, 2012).", "limits": "There is no silicon channel, gate metal or fixed charge, and the layer was put at the interface by hand. The potentials have no explicit long-range electrostatics. PET-MAD's energies favour large dipoles more than r²SCAN's do, so it probably exaggerates differences between layers. The slab's free faces can set its gap. The melt's height is fixed by an assumed volume for each oxide, which the added thickness mostly repeats.", "note": "This is one small glass. Its step scatters from glass to glass by 0.6 to 1.2 V, depending on the layer, so only the mean of many is a prediction. A state's shares are of its weight inside VASP's PAW spheres, and another division would give other shares.", "zero_of_the_shifts": "The blank only adds HfO₂ to HfO₂, which should shift nothing, yet its vacuum step lies 0.26 ± 0.05 V from that of the stack with no layer, for an unknown cause. So the zero of these shifts is unsure by about that much, and those from the blank were mostly more negative than the measured ones.", "threshold_shift_of_all_cells_V": {"mean": -0.67, "standard_error": 0.079, "cells": 127, "mean_from_the_stack_with_no_layer": -0.409}, "r2SCAN": {"vacuum_step_hafnia_less_silica_eV": -1.688, "slab_gap_eV": 3.673, "highest_filled_state_shares": {"Si": 0.0, "O": 0.96, "Hf": 0.03, "Gd": 0.01, "Ca": 0.0}, "lowest_empty_state_shares": {"Si": 0.0, "O": 0.14, "Hf": 0.86, "Gd": 0.0, "Ca": 0.0}, "threshold_shift_V": -0.333, "largest_force_left_eV_per_angstrom": 0.649, "dopants": {"Ca": {"effective_coordination_number": 3.85, "oxygen_bond_angstrom": 2.363, "share_of_its_oxygens_on_Si": 0.56, "share_of_its_oxygens_on_Hf": 0.44}, "Gd": {"effective_coordination_number": 4.88, "oxygen_bond_angstrom": 2.275, "share_of_its_oxygens_on_Si": 0.45, "share_of_its_oxygens_on_Hf": 0.62}}, "Si_O_Si_bridges": 40, "oxygens_on_one_Si": 16, "O_O_bonds": 0}, "structure_from_the_learned_potentials": {"cell_angstrom": [10.5, 10.5, 29.0], "elements": "Si O O Si O O Si O O O O O O O O O O O Si Si O Si O O O O Si Si O O Si O O Si Si O Si O Si Si O O O O Si Si O O O O O O O Si Si O O O Si Si Si O O Si O O O Si O O O Si O Hf Hf O Hf O O O Hf O O Hf O O O O O O Hf Hf Hf O O O O Hf O Hf Hf O O Hf Hf O O Hf O Hf Hf O Hf O Hf O Hf O O O O O Hf O O Hf O O O Hf O O O O O O O O O O O Hf O Hf O Gd Gd O Gd Ca O O Gd Ca O O O O Gd O Gd O O", "tags": "1101100101110010011011110110010001000101000001111001001000110110100010101112221221122122211212112222111212211222211211112211221211212112212211121111111111111111111", "positions_angstrom": [[5.343, 9.777, 10.932], [3.437, 6.644, 9.725], [6.627, 9.704, 5.329], [9.549, 2.347, 11.673], [10.081, 4.632, 15.728], [6.718, 4.893, 7.523], [4.509, 2.993, 8.236], [5.869, 2.989, 9.161], [7.6, 8.615, 7.621], [0.186, 1.36, 12.391], [3.639, 5.939, 14.754], [5.808, 0.421, 12.093], [5.556, 5.339, 5.186], [1.045, 4.351, 5.847], [6.608, 9.753, 9.934], [8.348, 3.036, 8.186], [1.243, 9.675, 5.46], [7.82, 4.784, 9.93], [0.018, 5.153, 11.794], [0.204, 8.68, 6.236], [7.364, 1.901, 13.946], [7.334, 0.759, 12.794], [2.716, 0.679, 12.62], [0.905, 8.355, 10.5], [4.457, 6.346, 7.305], [9.726, 3.815, 12.373], [3.225, 7.504, 14.871], [7.862, 9.688, 6.406], [9.864, 2.401, 6.149], [0.725, 4.715, 10.372], [4.021, 10.445, 8.346], [7.293, 3.114, 5.738], [2.915, 6.08, 5.213], [0.873, 3.189, 9.786], [3.371, 5.82, 8.368], [4.822, 3.277, 6.657], [7.117, 3.914, 8.767], [8.161, 1.553, 11.607], [1.555, 5.878, 6.102], [8.531, 6.223, 10.062], [3.652, 4.265, 8.786], [3.831, 10.454, 5.225], [1.917, 5.953, 7.683], [3.85, 1.557, 8.435], [6.113, 4.17, 6.184], [1.821, 1.944, 12.284], [7.323, 7.295, 9.933], [9.019, 5.256, 18.177], [1.986, 7.632, 15.894], [1.891, 1.73, 6.078], [5.171, 9.845, 7.364], [1.978, 2.404, 10.692], [8.015, 0.734, 6.895], [0.844, 2.901, 6.583], [8.763, 5.198, 16.485], [9.223, 9.119, 5.728], [2.683, 10.059, 7.51], [0.941, 3.118, 8.196], [10.392, 8.253, 9.249], [7.619, 8.729, 9.243], [2.395, 0.167, 6.023], [1.12, 5.89, 12.703], [7.585, 7.136, 19.898], [8.362, 2.306, 6.715], [4.106, 10.016, 9.887], [4.749, 7.971, 5.307], [0.517, 7.113, 5.845], [4.431, 6.442, 5.691], [9.681, 6.781, 9.01], [0.293, 8.938, 7.844], [9.977, 2.446, 10.133], [5.069, 9.499, 5.765], [1.814, 2.97, 16.036], [4.957, 9.885, 16.75], [6.682, 2.057, 15.791], [3.609, 9.024, 21.995], [4.726, 7.275, 22.283], [6.091, 0.272, 23.756], [6.928, 0.438, 19.775], [3.607, 5.529, 21.995], [4.724, 0.274, 22.281], [0.083, 8.229, 17.718], [9.989, 0.473, 20.221], [7.39, 9.018, 23.384], [3.609, 2.026, 21.993], [10.169, 7.202, 20.254], [8.859, 5.521, 21.995], [6.135, 2.018, 21.797], [8.534, 0.268, 23.806], [2.729, 8.249, 13.51], [7.41, 5.211, 19.484], [2.141, 9.022, 23.388], [0.556, 5.49, 19.647], [3.285, 3.776, 23.807], [8.246, 6.698, 16.091], [10.101, 3.858, 20.225], [8.534, 3.767, 23.805], [4.724, 3.777, 22.281], [8.539, 7.27, 23.812], [7.386, 2.017, 23.382], [3.245, 8.778, 19.712], [4.821, 7.499, 20.102], [0.054, 10.105, 15.865], [2.138, 2.024, 23.383], [1.591, 9.349, 16.852], [0.842, 3.775, 23.757], [8.861, 9.018, 21.995], [10.361, 9.049, 19.549], [2.331, 6.881, 19.523], [9.978, 7.27, 22.287], [9.974, 3.769, 22.282], [0.89, 9.013, 21.804], [7.389, 5.519, 23.384], [10.323, 2.007, 18.111], [6.689, 8.857, 19.638], [3.29, 7.277, 23.814], [8.548, 1.354, 18.838], [3.731, 4.637, 17.392], [9.309, 6.234, 11.489], [6.415, 8.869, 17.625], [6.137, 9.016, 21.8], [6.097, 7.27, 23.757], [3.488, 2.418, 16.799], [4.982, 3.189, 15.595], [6.092, 3.773, 23.755], [2.138, 5.525, 23.387], [1.622, 9.921, 18.983], [0.885, 2.018, 21.799], [4.491, 10.482, 20.132], [5.417, 1.867, 19.537], [6.136, 5.52, 21.799], [2.125, 4.298, 19.492], [0.887, 5.518, 21.801], [7.283, 2.967, 19.184], [4.848, 3.828, 20.17], [3.285, 0.276, 23.806], [8.858, 2.017, 21.991], [3.066, 0.362, 16.246], [0.847, 7.269, 23.762], [0.843, 0.274, 23.757], [3.373, 2.037, 18.748], [3.861, 5.375, 19.224], [7.48, 4.123, 16.189], [9.975, 0.269, 22.282], [8.607, 9.509, 18.709], [4.187, 10.039, 13.613], [1.606, 4.714, 14.729], [4.535, 8.409, 15.288], [8.744, 8.821, 16.616], [9.956, 9.604, 12.064], [5.912, 5.586, 18.332], [5.68, 0.319, 15.104], [5.433, 5.258, 16.168], [10.276, 1.95, 15.932], [9.112, 9.192, 9.793], [3.613, 8.786, 17.813], [5.467, 1.342, 17.497], [8.152, 1.11, 16.832], [1.314, 2.135, 19.606], [4.724, 8.638, 11.868], [2.64, 7.402, 11.473], [8.101, 9.908, 13.144], [1.911, 3.202, 13.25]]}, "structure_after_r2SCAN": {"cell_angstrom": [10.5, 10.5, 29.0], "elements": "Si O O Si O O Si O O O O O O O O O O O Si Si O Si O O O O Si Si O O Si O O Si Si O Si O Si Si O O O O Si Si O O O O O O O Si Si O O O Si Si Si O O Si O O O Si O O O Si O Hf Hf O Hf O O O Hf O O Hf O O O O O O Hf Hf Hf O O O O Hf O Hf Hf O O Hf Hf O O Hf O Hf Hf O Hf O Hf O Hf O O O O O Hf O O Hf O O O Hf O O O O O O O O O O O Hf O Hf O Gd Gd O Gd Ca O O Gd Ca O O O O Gd O Gd O O", "tags": "1101100101110010011011110110010001000101000001111001001000110110100010101112221221122122211212112222111212211222211211112211221211212112212211121111111111111111111", "positions_angstrom": [[5.249, 9.575, 10.909], [3.447, 6.645, 9.706], [6.627, 9.704, 5.329], [9.282, 2.275, 11.655], [9.493, 4.347, 15.91], [6.718, 4.893, 7.523], [4.509, 2.993, 8.236], [5.87, 2.986, 9.151], [7.6, 8.615, 7.621], [-0.101, 1.329, 12.426], [3.202, 5.673, 14.475], [5.694, 0.147, 12.146], [5.556, 5.339, 5.186], [1.045, 4.351, 5.847], [6.525, 9.682, 9.931], [8.348, 3.036, 8.186], [1.243, 9.675, 5.46], [7.802, 4.772, 9.934], [-0.237, 5.045, 11.87], [0.204, 8.68, 6.236], [7.203, 1.342, 14.128], [7.254, 0.496, 12.733], [2.247, 0.447, 12.631], [0.852, 8.244, 10.515], [4.457, 6.346, 7.305], [9.418, 3.74, 12.38], [2.681, 7.2, 14.62], [7.862, 9.688, 6.406], [9.864, 2.401, 6.149], [0.584, 4.644, 10.467], [4.021, 10.445, 8.346], [7.293, 3.114, 5.738], [2.915, 6.08, 5.213], [0.724, 3.124, 9.796], [3.371, 5.82, 8.368], [4.822, 3.277, 6.657], [7.117, 3.914, 8.767], [7.832, 1.622, 11.684], [1.555, 5.878, 6.102], [8.473, 6.232, 10.054], [3.652, 4.265, 8.786], [3.831, 10.454, 5.225], [1.917, 5.953, 7.683], [3.85, 1.557, 8.435], [6.113, 4.17, 6.184], [1.547, 1.851, 12.324], [7.262, 7.278, 9.893], [8.14, 4.701, 18.204], [1.378, 7.208, 15.582], [1.891, 1.73, 6.078], [5.171, 9.845, 7.364], [1.775, 2.305, 10.735], [8.015, 0.734, 6.895], [0.844, 2.901, 6.583], [8.04, 4.722, 16.505], [9.223, 9.119, 5.728], [2.683, 10.059, 7.51], [0.941, 3.118, 8.196], [10.342, 8.263, 9.255], [7.599, 8.727, 9.244], [2.395, 0.167, 6.023], [0.816, 5.677, 12.88], [6.615, 6.541, 19.867], [8.362, 2.306, 6.715], [4.061, 9.99, 9.878], [4.749, 7.971, 5.307], [0.517, 7.113, 5.845], [4.431, 6.442, 5.691], [9.642, 6.772, 9.024], [0.293, 8.938, 7.844], [9.806, 2.406, 10.14], [5.069, 9.499, 5.765], [1.092, 2.363, 15.833], [4.28, 9.414, 16.621], [6.132, 1.543, 15.784], [2.696, 8.293, 21.733], [3.814, 6.545, 22.022], [5.179, -0.458, 23.494], [6.372, -0.059, 19.539], [2.695, 4.798, 21.733], [3.811, -0.456, 22.019], [-0.602, 7.759, 17.408], [9.194, -0.259, 19.981], [6.477, 8.287, 23.122], [2.696, 1.296, 21.731], [9.314, 6.488, 19.997], [7.947, 4.791, 21.733], [5.223, 1.288, 21.535], [7.621, -0.462, 23.544], [2.233, 8.097, 13.309], [6.34, 4.681, 19.475], [1.229, 8.292, 23.126], [-0.431, 4.722, 19.375], [2.372, 3.046, 23.545], [7.36, 6.151, 16.07], [9.192, 2.996, 19.958], [7.621, 3.036, 23.543], [3.811, 3.046, 22.019], [7.626, 6.54, 23.55], [6.474, 1.287, 23.12], [2.49, 8.051, 19.406], [3.792, 6.601, 19.925], [-0.558, 9.622, 15.538], [1.226, 1.294, 23.121], [0.898, 8.864, 16.61], [-0.07, 3.044, 23.495], [7.948, 8.287, 21.733], [9.671, 8.327, 19.315], [1.384, 6.26, 19.127], [9.065, 6.539, 22.025], [9.061, 3.039, 22.02], [-0.023, 8.282, 21.542], [6.476, 4.788, 23.122], [9.746, 1.345, 17.922], [6.042, 8.397, 19.468], [2.378, 6.546, 23.552], [7.961, 1.13, 18.902], [2.798, 4.196, 16.985], [9.177, 6.216, 11.516], [5.656, 8.339, 17.523], [5.225, 8.286, 21.538], [5.184, 6.54, 23.496], [2.803, 1.894, 16.542], [4.404, 2.648, 15.485], [5.18, 3.042, 23.494], [1.226, 4.794, 23.125], [0.934, 9.317, 18.803], [-0.027, 1.288, 21.537], [3.844, 9.76, 19.854], [4.712, 1.272, 19.343], [5.224, 4.789, 21.537], [1.216, 3.641, 19.199], [-0.026, 4.788, 21.54], [6.452, 2.515, 19.138], [3.952, 3.192, 19.937], [2.372, -0.455, 23.544], [7.946, 1.287, 21.73], [2.438, -0.144, 16.069], [-0.065, 6.539, 23.5], [-0.07, -0.456, 23.495], [2.729, 1.459, 18.48], [2.909, 4.75, 18.922], [6.872, 3.574, 16.103], [9.062, -0.462, 22.02], [7.863, 8.572, 18.616], [3.852, 9.772, 13.448], [1.125, 4.423, 14.946], [3.974, 8.081, 15.098], [7.949, 8.337, 16.472], [10.348, 9.429, 12.512], [4.974, 4.957, 18.144], [5.277, -0.195, 15.076], [4.797, 4.8, 15.94], [9.528, 1.43, 15.72], [9.077, 9.205, 9.755], [2.906, 8.202, 17.55], [4.813, 0.824, 17.346], [7.493, 0.638, 16.97], [0.726, 1.37, 19.411], [4.562, 8.419, 11.787], [2.376, 6.959, 11.413], [8.192, 9.735, 12.832], [1.743, 3.079, 13.298]]}, "run_times": ["melt and quench of 2 cells with the learned potential PET-MAD, 64 runs (163 atoms): 2,271 to 5,568 s each on 4 vCPUs (AMD EPYC, Intel Xeon).", "r²SCAN relaxation in VASP, 127 runs (163 atoms): 936 to 10,244 s each on 16 vCPUs (AMD EPYC, Intel Xeon).", "HSE06 single point in VASP, 4 runs (163 atoms): 1,462 to 2,427 s each on 16 vCPUs (AMD EPYC, Intel Xeon)."]}